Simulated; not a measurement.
{"formula": "HgC4N2H4Br2", "space_group": "C2/m", "property": "electronic permittivity and Born charges", "method": {"name": "HSE06 perturbation theory, with the ions held, on the structure from r²SCAN+rVV10", "program": "dft", "known_error": "In our tests of HSE06 on 19 crystals without moments, the electronic permittivity was typically 2% from the measured one, and at worst 35% too low, but no tested crystal was molecular or hydrogen-bonded."}, "notes": ["The indices and the reflectance, at normal incidence, hold well below the gap and above the vibrations, and the polarisability is by Clausius and Mossotti's relation. A single permittivity is a mean over directions, and the single index and the reflectance follow from the mean electronic permittivity. The principal indices are listed lowest first, and the birefringence is their spread.", "Tensors have x along a and y in the plane of a and b, and a Born tensor is that of the atom at its site's listed position, with a row for each direction of the field.", "The structure's stability wasn't tested in HSE06.", "The values leave out spin–orbit coupling.", "The remaining notes are on the crystal's structure and ground state.", "The gap in r²SCAN+rVV10 is typically 20 to 30% too narrow, by our tests."], "caution": "The crystal's structure or ground state is in some doubt; see the notes after the results.", "structure": {"cell": {"a": 12.265, "b": 7.67, "c": 3.905, "beta": 94.79}, "sites": [["Hg", "2a", 0, 0, 0], ["C", "8j", 0.0881, 0.4094, 0.9233], ["N", "4g", 0, 0.3207, 0], ["H", "8j", 0.159, 0.3357, 0.859], ["Br", "4i", 0.1637, 0, 0.5308]], "relaxed_in": "r²SCAN+rVV10", "starting_structure": "a measured one from the Crystallography Open Database"}, "values": {"electronic_permittivity": 3.53, "refractive_index": 1.88, "principal_refractive_indices": [1.836, 1.858, 1.943], "birefringence": 0.107, "reflectance_below_the_gap": 0.093, "electronic_polarisability_Å3_per_formula_unit": 20.0, "electronic_permittivity_tensor": [[3.74, 0, -0.12], [0, 3.45, 0], [-0.12, 0, 3.41]], "born_charges_e": [{"site": "Hg", "mean": 2.73, "tensor": [[2.27, 0, -0.02], [0, 2.75, 0], [-0.03, 0, 3.17]]}, {"site": "C", "mean": 0.01, "tensor": [[-0.04, -0.92, 0.08], [0.24, -0.05, -0.11], [0.04, 0.13, 0.12]]}, {"site": "N", "mean": -0.49, "tensor": [[0.02, 0, -0.15], [0, -0.94, 0], [-0.05, 0, -0.54]]}, {"site": "H", "mean": 0.18, "tensor": [[0.15, 0.13, -0.01], [-0.01, 0.21, 0.03], [-0.03, 0.05, 0.18]]}, {"site": "Br", "mean": -1.26, "tensor": [[-1.38, 0, 0.02], [0, -0.76, 0], [0.04, 0, -1.64]]}]}, "ground_state": {"method": "r²SCAN+rVV10", "program": "dft", "energy_above_hull_meV_per_atom": 249, "magnetic_order": "none"}, "notes_on_the_results": {"notes": ["Light that passes straight through the layers has indices of 1.850 and 1.858, which differ by 0.008.", "The remaining notes are on the crystal's structure and ground state.", "Learned potentials relaxed some other structures of this formula and put them higher, and DFT didn't calculate them, so one may still be lower."]}, "run_times": {"this_property": ["HSE06 single point (13 atoms, 30 k-points): 7 s on 16 vCPUs (Intel Xeon).", "HSE06 DFPT permittivity and Born charges with their ground state (13 atoms, 30 k-points, further k-points of its own for the field's response): 46 s on 16 vCPUs (AMD EPYC).", "Together these used 14 vCPU-minutes."]}}